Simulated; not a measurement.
{"formula": "Li2As", "space_group": "P-62c", "property": "optical response and colour of a metal", "method": {"name": "r²SCAN", "program": "dft", "known_error": "In our tests on 21 metals, its reflectance near 633 nm missed the measured one by 4 percentage points in the median, but by 19 to 28 in copper, TiN and AuAl₂, and in an earlier test by 38 in VN."}, "notes": ["The spectrum is that of independent particles, without local fields or spin–orbit coupling. The free electrons' damping isn't calculated, but taken as 0.1 eV. The transitions between bands are smeared by 0.1 eV, and their lifetimes, which would smooth peaks and dips, are left out.", "The lowest plasmon is taken as the first energy at which ε₁ rises through zero with an ε₂ under 2, or under 5 if that zero is sharp. The strongest peak of energy loss can lie far higher. Over 8 eV ε₁ often grazes zero, so the plasmon can be many eV wide, and another zero could have counted. Its energy hasn't been tested against measurement."], "caution": "Some of these results are doubtful; see the notes after them.", "values": {"unscreened_plasma_energy_of_free_electrons_eV": 3.08, "least_unscreened_plasma_energy_over_polarisations_eV": 0.43, "polarisation_of_plasmon_and_onset": "along c", "lowest_plasmon_eV": 15.01, "interband_onset_eV": 0.73, "reflectance_percent": {"450 nm": 37, "550 nm": 30, "633 nm": 26, "650 nm": 25}, "permittivity_at_633_nm": {"ε1": 9.0, "ε2": 3.8}, "interband_ε2": {"0.5 eV": 2.5, "0.75 eV": 2.5, "1 eV": 3.4, "1.25 eV": 3.2, "1.5 eV": 2.1, "2 eV": 4.2, "3 eV": 5.4, "5 eV": 13}, "colour_CIELAB": {"L*": 62, "a*": -3, "b*": -9, "C*": 10}, "sunlight_absorbed_by_an_opaque_piece_percent": 68, "daylight_through_a_10_nm_film_percent": 65, "width_of_hyperbolic_range_eV": 0.79, "absorption_of_a_small_sphere_in_water_um2_per_um3": {"400 to 700 nm": 4.6, "700 to 1350 nm": 5.3}, "mean_interband_ε2_from_800_to_2500_nm": 2.9}, "structure": {"cell": {"a": 7.348, "c": 6.003}, "sites": [["Li", "6g", 0.2885, 0, 0], ["Li", "6h", 0.011, 0.6327, 0.25], ["As", "2b", 0, 0, 0.25], ["As", "4f", "1/3", "2/3", 0.5351]], "relaxed_in": "r²SCAN", "starting_structure": "a guess, made by putting other elements into another crystal's structure, and relaxing or resizing it with learned potentials"}, "ground_state": {"method": "r²SCAN", "program": "dft", "energy_above_hull_meV_per_atom": 0, "magnetic_order": "none"}, "notes_on_the_results": {"notes": ["A reflectance is a flat surface's at normal incidence, and the colour is that of its mirror reflection in daylight. They and ε are means over polarisations. The film is free-standing, and the sunlight is AM1.5G. The sphere is far smaller than the wavelength, and a value for a range is a mean over photon energy.", "The crystal is so anisotropic that the film is calculated from the whole tensor of ε, and not from its mean. The film's value is the daylight that passes through flat grains which are much wider than the wavelength, averaged over all their orientations, for unpolarised light that falls face on. A single crystal 10 nm thick would pass 54 to 83%, depending on its orientation. A film whose grains are far smaller than its thickness would pass 56%, by Bruggeman's effective medium. We haven't tested either model of the grains against a measured film, and grains of a size between them can give a value outside both.", "The free electrons' plasma energy is 3.08 eV (0.4 across c and 5.3 along c). The plasmon is given for light polarised along c, where the crystal conducts best. That polarisation's ε₁ first rises through zero at 1.46 eV, but with an ε₂ of 5.2 that is too damped to count as a plasmon. The lowest zero that is sharp, or has little loss, is the plasmon at 15.01 eV.", "Up to 8 eV, the mean ε₂ of the transitions between bands has local peaks of 3.4 at 1.0 eV, 12 at 2.5 eV and 13 at 5.1 eV. For light polarised along c, the ε₂ of the transitions between bands first reaches 1 at 0.73 eV. A clear window, in which it stays under 1 just above the plasmon, is looked for only where the plasmon lies under 5 eV.", "At 633 nm, by axis, ε is 6.8 + 0.86i across c and 13 + 9.7i along c. Depending on the polarisation, it reflects 20% across c and 39% along c, a contrast of 19 points.", "Between 0.5 and 5 eV, a small sphere of it in water absorbs with its most prominent peak at 1.44 eV, where its cross-section for each volume is 8.5 μm² per μm³ and ε is −0.71 + 5.6i for the polarisation that absorbs most. By 5 eV that cross-section has risen further, to 39. The sphere's plasmon needs ε₁ near −3.5 and a small ε₂.", "From 0.3 eV, the lowest energy that is looked at, to 1.09 eV the crystal is hyperbolic: ε₁ is negative for one polarisation and positive for another, and in both larger in size than ε₂. The loss matters least at 0.82 eV, where ε is 5.8 + 2.3i across c and −21 + 8.7i along c. Its upper end is set by the negative ε₁, and just beyond it ε is −8.6 + 8.8i along c.", "Its free electrons move almost only along one direction. Such a metal often opens a gap by a Peierls distortion, which needs a larger cell or less symmetry than the relaxation allows."]}, "run_times": {"this_property": ["r²SCAN single point with independent-particle optics (18 atoms, 252 k-points, 149 bands, k·p interpolation between the k-points): 2.6 min on 4 vCPUs (Intel Xeon)."]}}